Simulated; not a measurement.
{"material": "amorphous Ho₀.₇Tb₀.₃O₁.₅ on GaN", "family": "amorphous insulators on GaN and silicon carbide", "design": {"channel": "GaN", "host": "Ho", "guest": "Tb", "share": 0.3, "nitrogen": 0}, "what": "one periodic stack of amorphous Ho₀.₇Tb₀.₃O₁.₅ and GaN(0001), with two interfaces", "formula": "Ga120Ho28Tb12H18N120O69", "method": "Quenched from the melt with the learned potential PET-MAD, and partly relaxed in r²SCAN (our DFT code) with the channel's inner planes held. The barriers use this stack's line-up, HSE06 edges for the channel, and dielectric-dependent PBE0 edges for the vibrating glass. The channel is two mirrored halves, whose backs are capped with hydrogen and face each other across a gap.", "check_against_measurements": {"summary": "Barriers for holes were compared with 18 photoemission values from three groups, mostly of simple oxides on GaN. A change of insulator within one group's values was 0.63 eV off, against 1.03 eV for predicting no change, but among the metal oxides alone it was hardly better than predicting no change. Barriers for electrons failed the same check (1.6 eV off, no better than no change), and oxynitrides, the interface's own dipole and the other properties are unchecked.", "properties": {"barrier for holes": {"bar": "missed, with an error in a change of 0.63 eV, where 0.5 was allowed and predicting no change gives 1.03", "least_change_taken_as_resolved": "0.65 eV"}}, "failed": {"barrier for electrons": "an error in a change of 1.63 eV, against a bar of 0.50 and 1.60 for predicting no change"}}, "known_limit": "Against 12 measured cases on GaN and SiC, ten of this method's conduction edges were within about 0.8 eV, as often high as low. MgO's was about 3 eV too low, and that of an oxide of Al and Ti 1.5 eV too high. So a change in the barrier for electrons between insulators was no better than predicting none. Where our DFT code holds a lanthanide's 4f shell in the core, it uses pslibrary's PAW files with an added f projector. That projector was set by agreement with VASP, so a repeat in VASP isn't wholly independent.", "caveats": ["The learned potential treated Ho as Y. DFT has Ho with its 4f shell in the core, so the edges leave out any 4f levels.", "The learned potential treated Tb as Y. DFT has Tb with its 4f shell in the core, so the edges leave out any 4f levels.", "By our own rule, a cell is partly crystallised if its cations' strongest Bragg peak is over half a perfect crystal's. Glassy ones have 0.15 to 0.4 of it, and some lie between.", "The hybrid's gaps of these glasses can miss those of real films by about 2 eV either way. Silica's is 9.9 eV against a measured 8.9 (Afanas'ev and Stesmans, 2000), and MgO's barriers on GaN are 2.3 eV for holes and 0.1 for electrons, against a measured 1.2 and 2.8 (Supardan and colleagues, 2019)."], "quench_ps": 13.8, "partly_crystallised": false, "strongest_bragg_peak_of_the_cations": 0.313, "barriers_ev": {"electrons": 1.622, "holes": 0.855}, "r2scan_gap_at_one_k_point_ev": 2.339, "largest_force_left_ev_angstrom": 0.091, "structure_from_learned_potential": {"lattice_angstrom": [[9.567, 5.524, 0.0], [-9.567, 5.524, 0.0], [0.0, 0.0, 46.093]], "sites_fractional": [["Ga", 0.9951, 0.5013, 0.6072], ["Ga", 0.1692, 0.8338, 0.5999], ["Ga", 0.0044, 0.9998, 0.6086], ["Ga", 0.1693, 0.3325, 0.6073], ["Ga", 0.3287, 0.658, 0.6115], ["Ga", 0.333, 0.174, 0.6083], ["Ga", 0.5119, 0.5043, 0.6079], ["Ga", 0.6659, 0.8441, 0.61], ["Ga", 0.4952, 0.9947, 0.6099], ["Ga", 0.6609, 0.3206, 0.6109], ["Ga", 0.8342, 0.6669, 0.61], ["Ga", 0.8482, 0.1739, 0.6093], ["N", 0.168, 0.6657, 0.5944], ["N", 0.3345, 0.0043, 0.5947], ["N", 0.1657, 0.1655, 0.5933], ["N", 0.3399, 0.5009, 0.5951], ["N", 0.4925, 0.8276, 0.5957], ["N", 0.5052, 0.3337, 0.5943], ["N", 0.6741, 0.6788, 0.5955], ["N", 0.8375, 0.0022, 0.5953], ["N", 0.6689, 0.1593, 0.5961], ["N", 0.8237, 0.4955, 0.5953], ["N", 0.9999, 0.8296, 0.594], ["N", 0.0054, 0.3404, 0.5937], ["Ga", 0.1674, 0.6643, 0.5515], ["Ga", 0.3361, 0.0031, 0.5515], ["Ga", 0.1665, 0.1665, 0.5518], ["Ga", 0.3345, 0.5004, 0.5527], ["Ga", 0.4989, 0.832, 0.5531], ["Ga", 0.5016, 0.3339, 0.5524], ["Ga", 0.6678, 0.6689, 0.5529], ["Ga", 0.8334, 0.0002, 0.5528], ["Ga", 0.6675, 0.1662, 0.5532], ["Ga", 0.8307, 0.4989, 0.5528], ["Ga", 0.9976, 0.8327, 0.5514], ["Ga", 0.0004, 0.3334, 0.5519], ["N", 0.0, 0.5, 0.5385], ["N", 0.1667, 0.8333, 0.5385], ["N", 0.0, 0.0, 0.5385], ["N", 0.1667, 0.3333, 0.5385], ["N", 0.3333, 0.6667, 0.5385], ["N", 0.3333, 0.1667, 0.5385], ["N", 0.5, 0.5, 0.5385], ["N", 0.6667, 0.8333, 0.5385], ["N", 0.5, 0.0, 0.5385], ["N", 0.6667, 0.3333, 0.5385], ["N", 0.8333, 0.6667, 0.5385], ["N", 0.8333, 0.1667, 0.5385], ["Ga", 0.0, 0.5, 0.496], ["Ga", 0.1667, 0.8333, 0.496], ["Ga", 0.0, 0.0, 0.496], ["Ga", 0.1667, 0.3333, 0.496], ["Ga", 0.3333, 0.6667, 0.496], ["Ga", 0.3333, 0.1667, 0.496], ["Ga", 0.5, 0.5, 0.496], ["Ga", 0.6667, 0.8333, 0.496], ["Ga", 0.5, 0.0, 0.496], ["Ga", 0.6667, 0.3333, 0.496], ["Ga", 0.8333, 0.6667, 0.496], ["Ga", 0.8333, 0.1667, 0.496], ["N", 0.1667, 0.6667, 0.4821], ["N", 0.3333, 1.0, 0.4821], ["N", 0.1667, 0.1667, 0.4821], ["N", 0.3333, 0.5, 0.4821], ["N", 0.5, 0.8333, 0.4821], ["N", 0.5, 0.3333, 0.4821], ["N", 0.6667, 0.6667, 0.4821], ["N", 0.8333, 1.0, 0.4821], ["N", 0.6667, 0.1667, 0.4821], ["N", 0.8333, 0.5, 0.4821], ["N", 0.0, 0.8333, 0.4821], ["N", 1.0, 0.3333, 0.4821], ["Ga", 0.1667, 0.6667, 0.4397], ["Ga", 0.3333, 1.0, 0.4397], ["Ga", 0.1667, 0.1667, 0.4397], ["Ga", 0.3333, 0.5, 0.4397], ["Ga", 0.5, 0.8333, 0.4397], ["Ga", 0.5, 0.3333, 0.4397], ["Ga", 0.6667, 0.6667, 0.4397], ["Ga", 0.8333, 1.0, 0.4397], ["Ga", 0.6667, 0.1667, 0.4397], ["Ga", 0.8333, 0.5, 0.4397], ["Ga", 0.0, 0.8333, 0.4397], ["Ga", 1.0, 0.3333, 0.4397], ["N", 0.0, 0.5, 0.4258], ["N", 0.1667, 0.8333, 0.4258], ["N", 0.0, 0.0, 0.4258], ["N", 0.1667, 0.3333, 0.4258], ["N", 0.3333, 0.6667, 0.4258], ["N", 0.3333, 0.1667, 0.4258], ["N", 0.5, 0.5, 0.4258], ["N", 0.6667, 0.8333, 0.4258], ["N", 0.5, 0.0, 0.4258], ["N", 0.6667, 0.3333, 0.4258], ["N", 0.8333, 0.6667, 0.4258], ["N", 0.8333, 0.1667, 0.4258], ["Ga", 0.0, 0.5, 0.3833], ["Ga", 0.1667, 0.8333, 0.3833], ["Ga", 0.0, 0.0, 0.3833], ["Ga", 0.1667, 0.3333, 0.3833], ["Ga", 0.3333, 0.6667, 0.3833], ["Ga", 0.3333, 0.1667, 0.3833], ["Ga", 0.5, 0.5, 0.3833], ["Ga", 0.6667, 0.8333, 0.3833], ["Ga", 0.5, 0.0, 0.3833], ["Ga", 0.6667, 0.3333, 0.3833], ["Ga", 0.8333, 0.6667, 0.3833], ["Ga", 0.8333, 0.1667, 0.3833], ["N", 0.1667, 0.6667, 0.3694], ["N", 0.3333, 1.0, 0.3694], ["N", 0.1667, 0.1667, 0.3694], ["N", 0.3333, 0.5, 0.3694], ["N", 0.5, 0.8333, 0.3694], ["N", 0.5, 0.3333, 0.3694], ["N", 0.6667, 0.6667, 0.3694], ["N", 0.8333, 1.0, 0.3694], ["N", 0.6667, 0.1667, 0.3694], ["N", 0.8333, 0.5, 0.3694], ["N", 0.0, 0.8333, 0.3694], ["N", 1.0, 0.3333, 0.3694], ["H", 0.3333, 1.0, 0.3473], ["H", 0.1667, 0.1667, 0.3473], ["H", 0.3333, 0.5, 0.3473], ["H", 0.5, 0.8333, 0.3473], ["H", 0.6667, 0.6667, 0.3473], ["H", 0.6667, 0.1667, 0.3473], ["H", 0.8333, 0.5, 0.3473], ["H", 0.0, 0.8333, 0.3473], ["H", 1.0, 0.3333, 0.3473], ["Ga", 0.9923, 0.508, 0.001], ["Ga", 0.1717, 0.8353, 0.0012], ["Ga", 0.008, 0.0064, 0.9976], ["Ga", 0.1779, 0.3354, 0.9996], ["Ga", 0.3286, 0.6594, 0.0005], ["Ga", 0.3384, 0.1643, 0.9981], ["Ga", 0.5123, 0.4996, 0.0004], ["Ga", 0.6594, 0.8264, 0.9986], ["Ga", 0.5033, 0.0006, 0.0001], ["Ga", 0.6694, 0.3354, 0.0087], ["Ga", 0.8399, 0.6824, 0.0013], ["Ga", 0.842, 0.1723, 0.9969], ["N", 0.1647, 0.6652, 0.0147], ["N", 0.339, 0.0024, 0.0143], ["N", 0.1742, 0.169, 0.0137], ["N", 0.343, 0.5002, 0.014], ["N", 0.4963, 0.8308, 0.014], ["N", 0.4997, 0.329, 0.0151], ["N", 0.6694, 0.6706, 0.015], ["N", 0.8334, 0.9997, 0.011], ["N", 0.6743, 0.1691, 0.0135], ["N", 0.8295, 0.5081, 0.016], ["N", 0.009, 0.8429, 0.0149], ["N", 0.0062, 0.3402, 0.012], ["Ga", 0.1669, 0.6668, 0.0567], ["Ga", 0.334, 0.0008, 0.0562], ["Ga", 0.1675, 0.1664, 0.0558], ["Ga", 0.3345, 0.4999, 0.0562], ["Ga", 0.4997, 0.8325, 0.0561], ["Ga", 0.4973, 0.3324, 0.0574], ["Ga", 0.6669, 0.6676, 0.0566], ["Ga", 0.8335, 0.9994, 0.0547], ["Ga", 0.6678, 0.1645, 0.0569], ["Ga", 0.8349, 0.503, 0.0581], ["Ga", 0.0018, 0.8356, 0.0565], ["Ga", 0.001, 0.3339, 0.0553], ["N", 0.0, 0.5, 0.0702], ["N", 0.1667, 0.8333, 0.0702], ["N", 0.0, 0.0, 0.0702], ["N", 0.1667, 0.3333, 0.0702], ["N", 0.3333, 0.6667, 0.0702], ["N", 0.3333, 0.1667, 0.0702], ["N", 0.5, 0.5, 0.0702], ["N", 0.6667, 0.8333, 0.0702], ["N", 0.5, 0.0, 0.0702], ["N", 0.6667, 0.3333, 0.0702], ["N", 0.8333, 0.6667, 0.0702], ["N", 0.8333, 0.1667, 0.0702], ["Ga", 0.0, 0.5, 0.1127], ["Ga", 0.1667, 0.8333, 0.1127], ["Ga", 0.0, 0.0, 0.1127], ["Ga", 0.1667, 0.3333, 0.1127], ["Ga", 0.3333, 0.6667, 0.1127], ["Ga", 0.3333, 0.1667, 0.1127], ["Ga", 0.5, 0.5, 0.1127], ["Ga", 0.6667, 0.8333, 0.1127], ["Ga", 0.5, 0.0, 0.1127], ["Ga", 0.6667, 0.3333, 0.1127], ["Ga", 0.8333, 0.6667, 0.1127], ["Ga", 0.8333, 0.1667, 0.1127], ["N", 0.1667, 0.6667, 0.1266], ["N", 0.3333, 1.0, 0.1266], ["N", 0.1667, 0.1667, 0.1266], ["N", 0.3333, 0.5, 0.1266], ["N", 0.5, 0.8333, 0.1266], ["N", 0.5, 0.3333, 0.1266], ["N", 0.6667, 0.6667, 0.1266], ["N", 0.8333, 1.0, 0.1266], ["N", 0.6667, 0.1667, 0.1266], ["N", 0.8333, 0.5, 0.1266], ["N", 0.0, 0.8333, 0.1266], ["N", 1.0, 0.3333, 0.1266], ["Ga", 0.1667, 0.6667, 0.169], ["Ga", 0.3333, 1.0, 0.169], ["Ga", 0.1667, 0.1667, 0.169], ["Ga", 0.3333, 0.5, 0.169], ["Ga", 0.5, 0.8333, 0.169], ["Ga", 0.5, 0.3333, 0.169], ["Ga", 0.6667, 0.6667, 0.169], ["Ga", 0.8333, 1.0, 0.169], ["Ga", 0.6667, 0.1667, 0.169], ["Ga", 0.8333, 0.5, 0.169], ["Ga", 0.0, 0.8333, 0.169], ["Ga", 1.0, 0.3333, 0.169], ["N", 0.0, 0.5, 0.1829], ["N", 0.1667, 0.8333, 0.1829], ["N", 0.0, 0.0, 0.1829], ["N", 0.1667, 0.3333, 0.1829], ["N", 0.3333, 0.6667, 0.1829], ["N", 0.3333, 0.1667, 0.1829], ["N", 0.5, 0.5, 0.1829], ["N", 0.6667, 0.8333, 0.1829], ["N", 0.5, 0.0, 0.1829], ["N", 0.6667, 0.3333, 0.1829], ["N", 0.8333, 0.6667, 0.1829], ["N", 0.8333, 0.1667, 0.1829], ["Ga", 0.0, 0.5, 0.2254], ["Ga", 0.1667, 0.8333, 0.2254], ["Ga", 0.0, 0.0, 0.2254], ["Ga", 0.1667, 0.3333, 0.2254], ["Ga", 0.3333, 0.6667, 0.2254], ["Ga", 0.3333, 0.1667, 0.2254], ["Ga", 0.5, 0.5, 0.2254], ["Ga", 0.6667, 0.8333, 0.2254], ["Ga", 0.5, 0.0, 0.2254], ["Ga", 0.6667, 0.3333, 0.2254], ["Ga", 0.8333, 0.6667, 0.2254], ["Ga", 0.8333, 0.1667, 0.2254], ["N", 0.1667, 0.6667, 0.2393], ["N", 0.3333, 1.0, 0.2393], ["N", 0.1667, 0.1667, 0.2393], ["N", 0.3333, 0.5, 0.2393], ["N", 0.5, 0.8333, 0.2393], ["N", 0.5, 0.3333, 0.2393], ["N", 0.6667, 0.6667, 0.2393], ["N", 0.8333, 1.0, 0.2393], ["N", 0.6667, 0.1667, 0.2393], ["N", 0.8333, 0.5, 0.2393], ["N", 0.0, 0.8333, 0.2393], ["N", 1.0, 0.3333, 0.2393], ["H", 0.3333, 1.0, 0.2614], ["H", 0.1667, 0.1667, 0.2614], ["H", 0.3333, 0.5, 0.2614], ["H", 0.5, 0.8333, 0.2614], ["H", 0.6667, 0.6667, 0.2614], ["H", 0.6667, 0.1667, 0.2614], ["H", 0.8333, 0.5, 0.2614], ["H", 0.0, 0.8333, 0.2614], ["H", 1.0, 0.3333, 0.2614], ["O", 0.0264, 0.7911, 0.8526], ["Tb", 0.5674, 0.3911, 0.7413], ["Tb", 0.0715, 0.6532, 0.8793], ["Ho", 0.2313, 0.2043, 0.9301], ["Ho", 0.0404, 0.842, 0.6789], ["Ho", 0.2487, 0.4869, 0.8725], ["O", 0.0461, 0.033, 0.9585], ["Ho", 0.6926, 0.056, 0.746], ["O", 0.187, 0.8344, 0.9616], ["O", 0.5401, 0.0069, 0.786], ["O", 0.4329, 0.6378, 0.7918], ["Ho", 0.4036, 0.7942, 0.6828], ["Tb", 0.2314, 0.0029, 0.8647], ["O", 0.6597, 0.3532, 0.9087], ["O", 0.0195, 0.0524, 0.7509], ["O", 0.8894, 0.1929, 0.649], ["O", 0.3562, 0.125, 0.7538], ["O", 0.785, 0.2979, 0.8297], ["O", 0.8497, 0.6768, 0.6509], ["O", 0.8557, 0.9935, 0.8352], ["Ho", 0.3876, 0.0887, 0.7988], ["O", 0.5585, 0.4909, 0.9624], ["O", 0.7482, 0.5532, 0.7147], ["O", 0.9176, 0.6818, 0.9056], ["O", 0.5671, 0.8448, 0.8341], ["O", 0.7216, 0.3542, 0.7626], ["O", 0.8699, 0.8684, 0.6965], ["O", 0.3891, 0.6877, 0.9034], ["O", 0.0899, 0.0374, 0.896], ["O", 0.4708, 0.9816, 0.6496], ["Ho", 0.669, 0.735, 0.8066], ["O", 0.4415, 0.2974, 0.7025], ["O", 0.8906, 0.8339, 0.7915], ["Ho", 0.044, 0.4052, 0.9441], ["O", 0.8637, 0.7248, 0.9628], ["O", 0.1703, 0.3265, 0.6465], ["Ho", 0.0108, 0.0799, 0.797], ["O", 0.2419, 0.8522, 0.7848], ["O", 0.3798, 0.1803, 0.8926], ["O", 0.3368, 0.4016, 0.9053], ["O", 0.8553, 0.1873, 0.9563], ["O", 0.2966, 0.6261, 0.9611], ["O", 0.1527, 0.3088, 0.7939], ["Ho", 0.6829, 0.7172, 0.6727], ["Tb", 0.4616, 0.6471, 0.7437], ["Tb", 0.263, 0.8922, 0.737], ["O", 0.056, 0.3109, 0.8522], ["O", 0.6337, 0.5982, 0.9035], ["Tb", 0.8702, 0.8386, 0.7429], ["O", 0.1618, 0.3162, 0.7014], ["O", 0.2893, 0.6258, 0.6513], ["O", 0.2405, 0.6655, 0.8472], ["O", 0.3993, 0.9776, 0.8407], ["O", 0.3679, 0.1702, 0.9583], ["O", 0.8149, 0.0987, 0.7065], ["Ho", 0.9931, 0.3673, 0.8101], ["O", 0.4881, 0.6373, 0.6964], ["O", 0.2428, 0.8555, 0.6871], ["Ho", 0.7091, 0.9871, 0.9346], ["O", 0.1728, 0.0498, 0.6993], ["Tb", 0.3765, 0.7869, 0.8062], ["Ho", 0.4654, 0.5863, 0.9344], ["O", 0.3397, 0.7426, 0.7312], ["Ho", 0.9959, 0.1087, 0.6812], ["Ho", 0.9109, 0.5322, 0.7426], ["Tb", 0.6955, 0.0753, 0.8206], ["Ho", 0.6875, 0.0962, 0.6704], ["Ho", 0.3775, 0.4166, 0.8012], ["O", 0.0748, 0.4795, 0.9016], ["O", 0.7942, 0.9367, 0.8975], ["Ho", 0.9596, 0.1049, 0.8724], ["O", 0.6693, 0.8419, 0.7552], ["O", 0.6536, 0.8737, 0.6505], ["Ho", 0.513, 0.159, 0.9245], ["O", 0.7135, 0.6052, 0.8404], ["O", 0.5521, 0.9964, 0.906], ["Tb", 0.0404, 0.8602, 0.9355], ["O", 0.6138, 0.797, 0.9593], ["O", 0.3478, 0.2065, 0.6467], ["O", 0.554, 0.5222, 0.6469], ["O", 0.0287, 0.7651, 0.7367], ["Ho", 0.8086, 0.753, 0.876], ["O", 0.9656, 0.5541, 0.7944], ["O", 0.6376, 0.5557, 0.7794], ["Ho", 0.3462, 0.8155, 0.9375], ["Ho", 0.0429, 0.7824, 0.8059], ["Tb", 0.4463, 0.8499, 0.8711], ["Ho", 0.2239, 0.2096, 0.7345], ["Ho", 0.0916, 0.4421, 0.6726], ["O", 0.2343, 0.8469, 0.8991], ["Ho", 0.7531, 0.5337, 0.9362], ["O", 0.4929, 0.3016, 0.8172], ["O", 0.659, 0.2803, 0.6515], ["O", 0.9402, 0.4513, 0.7032], ["Tb", 0.7976, 0.4749, 0.6729], ["O", 0.9341, 0.4975, 0.9627], ["O", 0.9796, 0.5134, 0.6462], ["Ho", 0.7192, 0.4385, 0.808], ["O", 0.0236, 0.9819, 0.647], ["O", 0.5305, 0.0293, 0.7085], ["O", 0.8513, 0.1563, 0.7865], ["O", 0.1773, 0.0396, 0.819], ["Ho", 0.5153, 0.4063, 0.875], ["O", 0.1918, 0.3399, 0.9597], ["O", 0.4045, 0.4762, 0.8468], ["Ho", 0.3653, 0.3936, 0.672], ["O", 0.3866, 0.4191, 0.7515], ["O", 0.5189, 0.0044, 0.9605], ["Tb", 0.3883, 0.1001, 0.68]]}, "structure_after_r2scan": {"lattice_angstrom": [[9.567, 5.524, 0.0], [-9.567, 5.524, 0.0], [0.0, 0.0, 46.093]], "sites_fractional": [["Ga", 0.9937, 0.496, 0.608], ["Ga", 0.1666, 0.8313, 0.6008], ["Ga", 0.0006, 0.9968, 0.6089], ["Ga", 0.1652, 0.3304, 0.6083], ["Ga", 0.3267, 0.6567, 0.6112], ["Ga", 0.3304, 0.1712, 0.6083], ["Ga", 0.5081, 0.5003, 0.608], ["Ga", 0.6623, 0.8398, 0.6102], ["Ga", 0.4925, 0.992, 0.6098], ["Ga", 0.6589, 0.3171, 0.611], ["Ga", 0.8322, 0.6639, 0.6101], ["Ga", 0.8434, 0.1675, 0.609], ["N", 0.1646, 0.6626, 0.5946], ["N", 0.332, 0.0019, 0.5948], ["N", 0.1628, 0.1638, 0.5938], ["N", 0.3368, 0.4979, 0.5953], ["N", 0.4906, 0.8258, 0.5955], ["N", 0.5032, 0.3307, 0.5943], ["N", 0.6713, 0.6748, 0.5957], ["N", 0.8335, 0.9969, 0.5949], ["N", 0.6662, 0.1565, 0.5959], ["N", 0.8233, 0.4927, 0.5958], ["N", 0.9975, 0.8273, 0.5942], ["N", 0.0016, 0.3352, 0.5938], ["Ga", 0.1669, 0.6641, 0.5518], ["Ga", 0.3355, 0.0026, 0.5518], ["Ga", 0.1661, 0.1667, 0.5522], ["Ga", 0.3339, 0.4998, 0.553], ["Ga", 0.4987, 0.8319, 0.5531], ["Ga", 0.5014, 0.3335, 0.5525], ["Ga", 0.6676, 0.6687, 0.5531], ["Ga", 0.8329, 0.9995, 0.5528], ["Ga", 0.6672, 0.1658, 0.5533], ["Ga", 0.8308, 0.4986, 0.5532], ["Ga", 0.9975, 0.8326, 0.5517], ["Ga", 0.0002, 0.333, 0.5522], ["N", 0.0, 0.5, 0.5385], ["N", 0.1667, 0.8333, 0.5385], ["N", 0.0, 0.0, 0.5385], ["N", 0.1667, 0.3333, 0.5385], ["N", 0.3333, 0.6667, 0.5385], ["N", 0.3333, 0.1667, 0.5385], ["N", 0.5, 0.5, 0.5385], ["N", 0.6667, 0.8333, 0.5385], ["N", 0.5, 0.0, 0.5385], ["N", 0.6667, 0.3333, 0.5385], ["N", 0.8333, 0.6667, 0.5385], ["N", 0.8333, 0.1667, 0.5385], ["Ga", 0.0, 0.5, 0.496], ["Ga", 0.1667, 0.8333, 0.496], ["Ga", 0.0, 0.0, 0.496], ["Ga", 0.1667, 0.3333, 0.496], ["Ga", 0.3333, 0.6667, 0.496], ["Ga", 0.3333, 0.1667, 0.496], ["Ga", 0.5, 0.5, 0.496], ["Ga", 0.6667, 0.8333, 0.496], ["Ga", 0.5, 0.0, 0.496], ["Ga", 0.6667, 0.3333, 0.496], ["Ga", 0.8333, 0.6667, 0.496], ["Ga", 0.8333, 0.1667, 0.496], ["N", 0.1667, 0.6667, 0.4821], ["N", 0.3333, 1.0, 0.4821], ["N", 0.1667, 0.1667, 0.4821], ["N", 0.3333, 0.5, 0.4821], ["N", 0.5, 0.8333, 0.4821], ["N", 0.5, 0.3333, 0.4821], ["N", 0.6667, 0.6667, 0.4821], ["N", 0.8333, 1.0, 0.4821], ["N", 0.6667, 0.1667, 0.4821], ["N", 0.8333, 0.5, 0.4821], ["N", 0.0, 0.8333, 0.4821], ["N", 1.0, 0.3333, 0.4821], ["Ga", 0.1667, 0.6667, 0.4397], ["Ga", 0.3333, 1.0, 0.4397], ["Ga", 0.1667, 0.1667, 0.4397], ["Ga", 0.3333, 0.5, 0.4397], ["Ga", 0.5, 0.8333, 0.4397], ["Ga", 0.5, 0.3333, 0.4397], ["Ga", 0.6667, 0.6667, 0.4397], ["Ga", 0.8333, 1.0, 0.4397], ["Ga", 0.6667, 0.1667, 0.4397], ["Ga", 0.8333, 0.5, 0.4397], ["Ga", 0.0, 0.8333, 0.4397], ["Ga", 1.0, 0.3333, 0.4397], ["N", 0.0, 0.5, 0.4258], ["N", 0.1667, 0.8333, 0.4258], ["N", 0.0, 0.0, 0.4258], ["N", 0.1667, 0.3333, 0.4258], ["N", 0.3333, 0.6667, 0.4258], ["N", 0.3333, 0.1667, 0.4258], ["N", 0.5, 0.5, 0.4258], ["N", 0.6667, 0.8333, 0.4258], ["N", 0.5, 0.0, 0.4258], ["N", 0.6667, 0.3333, 0.4258], ["N", 0.8333, 0.6667, 0.4258], ["N", 0.8333, 0.1667, 0.4258], ["Ga", 0.0, 0.5, 0.3833], ["Ga", 0.1667, 0.8333, 0.3833], ["Ga", 0.0, 0.0, 0.3833], ["Ga", 0.1667, 0.3333, 0.3833], ["Ga", 0.3333, 0.6667, 0.3833], ["Ga", 0.3333, 0.1667, 0.3833], ["Ga", 0.5, 0.5, 0.3833], ["Ga", 0.6667, 0.8333, 0.3833], ["Ga", 0.5, 0.0, 0.3833], ["Ga", 0.6667, 0.3333, 0.3833], ["Ga", 0.8333, 0.6667, 0.3833], ["Ga", 0.8333, 0.1667, 0.3833], ["N", 0.1667, 0.6667, 0.3694], ["N", 0.3333, 1.0, 0.3694], ["N", 0.1667, 0.1667, 0.3694], ["N", 0.3333, 0.5, 0.3694], ["N", 0.5, 0.8333, 0.3694], ["N", 0.5, 0.3333, 0.3694], ["N", 0.6667, 0.6667, 0.3694], ["N", 0.8333, 1.0, 0.3694], ["N", 0.6667, 0.1667, 0.3694], ["N", 0.8333, 0.5, 0.3694], ["N", 0.0, 0.8333, 0.3694], ["N", 1.0, 0.3333, 0.3694], ["H", 0.3333, 1.0, 0.3473], ["H", 0.1667, 0.1667, 0.3473], ["H", 0.3333, 0.5, 0.3473], ["H", 0.5, 0.8333, 0.3473], ["H", 0.6667, 0.6667, 0.3473], ["H", 0.6667, 0.1667, 0.3473], ["H", 0.8333, 0.5, 0.3473], ["H", 0.0, 0.8333, 0.3473], ["H", 1.0, 0.3333, 0.3473], ["Ga", 0.9934, 0.5081, 0.0003], ["Ga", 0.168, 0.8357, 0.0011], ["Ga", 0.0051, 0.0064, 0.9974], ["Ga", 0.174, 0.3369, 0.9989], ["Ga", 0.3283, 0.6633, 0.001], ["Ga", 0.3355, 0.1651, 0.9979], ["Ga", 0.5075, 0.5001, 0.0002], ["Ga", 0.6567, 0.8251, 0.9979], ["Ga", 0.4993, 0.9999, 0.9999], ["Ga", 0.6688, 0.3361, 0.0082], ["Ga", 0.8374, 0.6799, 0.001], ["Ga", 0.8368, 0.1691, 0.9972], ["N", 0.1631, 0.6666, 0.0148], ["N", 0.336, 0.0029, 0.0141], ["N", 0.1718, 0.1705, 0.0132], ["N", 0.3391, 0.5009, 0.0138], ["N", 0.4964, 0.8326, 0.0141], ["N", 0.4985, 0.33, 0.0146], ["N", 0.667, 0.6695, 0.0147], ["N", 0.8307, 0.9985, 0.011], ["N", 0.6708, 0.1683, 0.0133], ["N", 0.8299, 0.5078, 0.0157], ["N", 0.0055, 0.8426, 0.0146], ["N", 0.0023, 0.3379, 0.0118], ["Ga", 0.1666, 0.6671, 0.0566], ["Ga", 0.3336, 0.0008, 0.0561], ["Ga", 0.1672, 0.1668, 0.0555], ["Ga", 0.3338, 0.4999, 0.056], ["Ga", 0.4998, 0.8329, 0.056], ["Ga", 0.4972, 0.3326, 0.0571], ["Ga", 0.6666, 0.6676, 0.0563], ["Ga", 0.833, 0.9989, 0.0546], ["Ga", 0.6674, 0.1645, 0.0567], ["Ga", 0.8349, 0.5031, 0.0577], ["Ga", 0.0013, 0.8356, 0.0563], ["Ga", 0.0007, 0.3337, 0.0551], ["N", 0.0, 0.5, 0.0702], ["N", 0.1667, 0.8333, 0.0702], ["N", 0.0, 0.0, 0.0702], ["N", 0.1667, 0.3333, 0.0702], ["N", 0.3333, 0.6667, 0.0702], ["N", 0.3333, 0.1667, 0.0702], ["N", 0.5, 0.5, 0.0702], ["N", 0.6667, 0.8333, 0.0702], ["N", 0.5, 0.0, 0.0702], ["N", 0.6667, 0.3333, 0.0702], ["N", 0.8333, 0.6667, 0.0702], ["N", 0.8333, 0.1667, 0.0702], ["Ga", 0.0, 0.5, 0.1127], ["Ga", 0.1667, 0.8333, 0.1127], ["Ga", 0.0, 0.0, 0.1127], ["Ga", 0.1667, 0.3333, 0.1127], ["Ga", 0.3333, 0.6667, 0.1127], ["Ga", 0.3333, 0.1667, 0.1127], ["Ga", 0.5, 0.5, 0.1127], ["Ga", 0.6667, 0.8333, 0.1127], ["Ga", 0.5, 0.0, 0.1127], ["Ga", 0.6667, 0.3333, 0.1127], ["Ga", 0.8333, 0.6667, 0.1127], ["Ga", 0.8333, 0.1667, 0.1127], ["N", 0.1667, 0.6667, 0.1266], ["N", 0.3333, 1.0, 0.1266], ["N", 0.1667, 0.1667, 0.1266], ["N", 0.3333, 0.5, 0.1266], ["N", 0.5, 0.8333, 0.1266], ["N", 0.5, 0.3333, 0.1266], ["N", 0.6667, 0.6667, 0.1266], ["N", 0.8333, 1.0, 0.1266], ["N", 0.6667, 0.1667, 0.1266], ["N", 0.8333, 0.5, 0.1266], ["N", 0.0, 0.8333, 0.1266], ["N", 1.0, 0.3333, 0.1266], ["Ga", 0.1667, 0.6667, 0.169], ["Ga", 0.3333, 1.0, 0.169], ["Ga", 0.1667, 0.1667, 0.169], ["Ga", 0.3333, 0.5, 0.169], ["Ga", 0.5, 0.8333, 0.169], ["Ga", 0.5, 0.3333, 0.169], ["Ga", 0.6667, 0.6667, 0.169], ["Ga", 0.8333, 1.0, 0.169], ["Ga", 0.6667, 0.1667, 0.169], ["Ga", 0.8333, 0.5, 0.169], ["Ga", 0.0, 0.8333, 0.169], ["Ga", 1.0, 0.3333, 0.169], ["N", 0.0, 0.5, 0.1829], ["N", 0.1667, 0.8333, 0.1829], ["N", 0.0, 0.0, 0.1829], ["N", 0.1667, 0.3333, 0.1829], ["N", 0.3333, 0.6667, 0.1829], ["N", 0.3333, 0.1667, 0.1829], ["N", 0.5, 0.5, 0.1829], ["N", 0.6667, 0.8333, 0.1829], ["N", 0.5, 0.0, 0.1829], ["N", 0.6667, 0.3333, 0.1829], ["N", 0.8333, 0.6667, 0.1829], ["N", 0.8333, 0.1667, 0.1829], ["Ga", 0.0, 0.5, 0.2254], ["Ga", 0.1667, 0.8333, 0.2254], ["Ga", 0.0, 0.0, 0.2254], ["Ga", 0.1667, 0.3333, 0.2254], ["Ga", 0.3333, 0.6667, 0.2254], ["Ga", 0.3333, 0.1667, 0.2254], ["Ga", 0.5, 0.5, 0.2254], ["Ga", 0.6667, 0.8333, 0.2254], ["Ga", 0.5, 0.0, 0.2254], ["Ga", 0.6667, 0.3333, 0.2254], ["Ga", 0.8333, 0.6667, 0.2254], ["Ga", 0.8333, 0.1667, 0.2254], ["N", 0.1667, 0.6667, 0.2393], ["N", 0.3333, 1.0, 0.2393], ["N", 0.1667, 0.1667, 0.2393], ["N", 0.3333, 0.5, 0.2393], ["N", 0.5, 0.8333, 0.2393], ["N", 0.5, 0.3333, 0.2393], ["N", 0.6667, 0.6667, 0.2393], ["N", 0.8333, 1.0, 0.2393], ["N", 0.6667, 0.1667, 0.2393], ["N", 0.8333, 0.5, 0.2393], ["N", 0.0, 0.8333, 0.2393], ["N", 1.0, 0.3333, 0.2393], ["H", 0.3333, 1.0, 0.2614], ["H", 0.1667, 0.1667, 0.2614], ["H", 0.3333, 0.5, 0.2614], ["H", 0.5, 0.8333, 0.2614], ["H", 0.6667, 0.6667, 0.2614], ["H", 0.6667, 0.1667, 0.2614], ["H", 0.8333, 0.5, 0.2614], ["H", 0.0, 0.8333, 0.2614], ["H", 1.0, 0.3333, 0.2614], ["O", 0.0081, 0.7821, 0.8517], ["Tb", 0.5513, 0.3681, 0.7429], ["Tb", 0.0465, 0.6417, 0.8798], ["Ho", 0.2167, 0.1994, 0.9299], ["Ho", 0.0296, 0.8378, 0.6795], ["Ho", 0.2213, 0.4733, 0.8713], ["O", 0.0388, 0.0325, 0.9582], ["Ho", 0.6779, 0.0397, 0.7457], ["O", 0.1765, 0.8368, 0.9615], ["O", 0.5198, 0.9848, 0.7854], ["O", 0.4191, 0.618, 0.7914], ["Ho", 0.4005, 0.792, 0.6824], ["Tb", 0.2122, 0.9946, 0.864], ["O", 0.6395, 0.3541, 0.9092], ["O", 0.0093, 0.0371, 0.7516], ["O", 0.8753, 0.1668, 0.6482], ["O", 0.3411, 0.1017, 0.7513], ["O", 0.7598, 0.2803, 0.8279], ["O", 0.8456, 0.6697, 0.6509], ["O", 0.8456, 0.9762, 0.8371], ["Ho", 0.3696, 0.0694, 0.7968], ["O", 0.5374, 0.4902, 0.9614], ["O", 0.7332, 0.5314, 0.7148], ["O", 0.8908, 0.6813, 0.9037], ["O", 0.5497, 0.8246, 0.834], ["O", 0.7151, 0.3362, 0.7627], ["O", 0.857, 0.86, 0.6962], ["O", 0.3564, 0.6752, 0.9034], ["O", 0.072, 0.0376, 0.8953], ["O", 0.4666, 0.9771, 0.6494], ["Ho", 0.6533, 0.7173, 0.8047], ["O", 0.4287, 0.286, 0.7029], ["O", 0.8768, 0.8252, 0.7919], ["Ho", 0.0168, 0.3831, 0.9424], ["O", 0.8546, 0.7167, 0.9625], ["O", 0.1641, 0.3307, 0.6475], ["Ho", 0.9941, 0.0646, 0.7975], ["O", 0.2223, 0.8328, 0.7842], ["O", 0.3611, 0.1743, 0.8934], ["O", 0.3168, 0.3966, 0.9051], ["O", 0.8382, 0.1759, 0.9562], ["O", 0.2997, 0.639, 0.9617], ["O", 0.1273, 0.2935, 0.7924], ["Ho", 0.6727, 0.7059, 0.6725], ["Tb", 0.4467, 0.6285, 0.7424], ["Tb", 0.2465, 0.8709, 0.7363], ["O", 0.0328, 0.2989, 0.8495], ["O", 0.609, 0.6009, 0.9025], ["Tb", 0.8528, 0.8226, 0.7429], ["O", 0.1533, 0.3073, 0.7019], ["O", 0.288, 0.6303, 0.6506], ["O", 0.2222, 0.6543, 0.8475], ["O", 0.381, 0.9649, 0.8402], ["O", 0.3578, 0.171, 0.9578], ["O", 0.8051, 0.0908, 0.7067], ["Ho", 0.9652, 0.3471, 0.808], ["O", 0.4766, 0.6224, 0.6951], ["O", 0.2324, 0.8467, 0.6858], ["Ho", 0.6865, 0.9806, 0.9344], ["O", 0.1601, 0.0444, 0.6981], ["Tb", 0.3561, 0.7653, 0.8063], ["Ho", 0.4322, 0.5772, 0.9351], ["O", 0.3182, 0.7164, 0.7282], ["Ho", 0.9852, 0.1037, 0.6812], ["Ho", 0.8934, 0.5225, 0.7427], ["Tb", 0.6744, 0.0559, 0.8203], ["Ho", 0.6805, 0.0885, 0.6704], ["Ho", 0.3463, 0.3948, 0.8006], ["O", 0.0453, 0.4559, 0.8999], ["O", 0.7673, 0.9338, 0.8964], ["Ho", 0.9393, 0.1013, 0.873], ["O", 0.6507, 0.8276, 0.7541], ["O", 0.6424, 0.8607, 0.6507], ["Ho", 0.4972, 0.1574, 0.9245], ["O", 0.6867, 0.5925, 0.8396], ["O", 0.5245, 0.9871, 0.9064], ["Tb", 0.0271, 0.8555, 0.9343], ["O", 0.609, 0.7946, 0.9587], ["O", 0.3422, 0.2016, 0.6468], ["O", 0.5461, 0.5125, 0.6469], ["O", 0.0132, 0.753, 0.7343], ["Ho", 0.7867, 0.7534, 0.8734], ["O", 0.9463, 0.5429, 0.7947], ["O", 0.6505, 0.5593, 0.7756], ["Ho", 0.33, 0.816, 0.9368], ["Ho", 0.026, 0.7698, 0.8057], ["Tb", 0.431, 0.8389, 0.8708], ["Ho", 0.2099, 0.1945, 0.7342], ["Ho", 0.1057, 0.4565, 0.676], ["O", 0.2036, 0.8368, 0.8999], ["Ho", 0.7233, 0.5422, 0.9339], ["O", 0.4758, 0.2911, 0.8067], ["O", 0.6574, 0.2732, 0.6513], ["O", 0.9425, 0.4528, 0.7043], ["Tb", 0.7968, 0.4677, 0.6731], ["O", 0.9395, 0.4976, 0.9623], ["O", 0.9783, 0.4945, 0.647], ["Ho", 0.7029, 0.4264, 0.8067], ["O", 0.0151, 0.976, 0.6471], ["O", 0.5204, 0.0108, 0.7083], ["O", 0.8306, 0.132, 0.7868], ["O", 0.1652, 0.0286, 0.8172], ["Ho", 0.4903, 0.4038, 0.8774], ["O", 0.184, 0.3452, 0.9586], ["O", 0.3669, 0.4396, 0.8466], ["Ho", 0.3586, 0.3832, 0.6723], ["O", 0.3718, 0.4016, 0.7522], ["O", 0.5065, 0.0013, 0.9602], ["Tb", 0.3773, 0.0896, 0.6807]]}, "definitions": "The barrier for holes is the channel's valence edge less the insulator's, and that for electrons is the insulator's conduction edge less the channel's. By our own rule, the glass's valence edge passes over one filled level for every 20 anions, which in oxides usually puts it 0.2 to 0.7 eV under the highest, and with nitrogen can put it further. Its conduction edge passes over up to as many empty levels that are spread over fewer than ten atoms.", "run_times": ["r²SCAN and HSE06 on the channel's crystal in our DFT code (4 atoms): 11 s on 16 vCPUs (Intel Xeon).", "melt, quench and vibrations of the glass with PET-MAD, 6 runs (100 atoms): 1,574 to 2,303 s each on 4 vCPUs (AMD EPYC).", "r²SCAN relaxation of the glass in our DFT code, 6 runs (100 atoms): 156 to 821 s each on 16 vCPUs (Intel Xeon).", "levels of the glass in our DFT code, once with HSE06 and twice with dielectric-dependent PBE0, 6 runs (100 atoms): 279 to 412 s each on 16 vCPUs (Intel Xeon).", "melt and quench of the insulator on the channel with PET-MAD, 10 runs (277 atoms): 1,018 to 1,668 s each on 16 vCPUs (AMD EPYC, Intel Xeon).", "r²SCAN relaxation of the stack in our DFT code, 10 runs (367 atoms): 506 to 713 s each on 16 vCPUs (Intel Xeon)."]}